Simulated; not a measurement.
{"material": "amorphous Ge₇Se₆₈S₂₅", "family": "selector and phase-change alloys", "design": {"base": "Se", "second": "Ge", "second_percent": 7, "third": "S", "third_percent": 25, "fourth": null, "fourth_percent": 0}, "nominal_atomic_percent": {"Ge": 7.0, "S": 25.0, "Se": 68.0}, "method": "One cell of this glass, which learned potentials quenched from the melt and DFT then relaxed. One cell's values scatter about the glass's. The melts were cooled under a load, which was chosen to bring six trial glasses near their measured densities. So fast a quench leaves more disorder than a real glass has, and the composition may really crystallise or unmix. VASP then calculated the cells in r²SCAN+rVV10 at one k-point, without spin. A cell counts as relaxed if no force is over 0.15 eV/Å. A learned potential proposes how the ions follow a strain or a field, and directions in which it slides are pinned. That can leave one cell's modulus a fifth too high. The moduli are Voigt's averages, an upper bound. Neighbours are counted within 0.4 Å of the sum of their covalent radii but not across four-membered rings, and their means are over the atoms. The mean bond length averages each kind of bond's median. The formation energy is from the elements' crystals and molecules, whose runs had their own cutoff and k-meshes, with no correction. The electrons' responses are plain r²SCAN's. The spectrum is of independent electrons on a finer mesh, with the empty bands raised by HSE06's shift. Tauc's line is fitted where α is 100,000 to 400,000 per cm. The index is at 1550 nm, from that spectrum alone. The index leaves out the defects' absorption, below the Tauc gap or under 0.25 eV in r²SCAN. A nearly gapless cell's index can be a fifth from the others'.", "check_against_measurements": {"summary": "Against measurements on chalcogenide films and glasses, this method's mean error, and its root-mean-square error in a change, were: density 3% low and 4% (32 cases, and 1 with no value); Young's modulus 14% low and 20% (32 cases); index 7% high and 11% (18 cases); dielectric constant κ 4% high and 24% (8 cases, and 2 with no value); Tauc gap 22% low and 29% (27 cases). Over amorphous materials of all sorts, they were 1% high and 2% for 50 bond lengths, and 1% high and 13% for 53 coordination numbers. Between like materials the Tauc gap did no better than predicting no change. There were too few cases to judge dielectric constant κ. No formation energy or thermal conductivity was compared.", "properties": {"density": {"bar": "met", "least_change_taken_as_resolved": "10%"}, "Young's modulus": {"bar": "missed, with an error in a change of 20%, against a bar of 13% and 44% for predicting no change", "least_change_taken_as_resolved": "22%"}, "refractive index": {"bar": "missed, with an error in a change of 11%, against a bar of 3.5% and 22% for predicting no change", "least_change_taken_as_resolved": "13%"}, "mean bond length": {"bar": "missed, with an error in a change of 2.7% among films, against a bar of 2% and 22% for predicting no change", "least_change_taken_as_resolved": "4%"}, "mean coordination number": {"bar": "missed, with an error in a change of 13% (15% among films), against a bar of 10% and 69% for predicting no change", "least_change_taken_as_resolved": "17%"}}, "failed": {"Tauc gap, between like materials": "an error in a change of 29%, against a bar of 9% and 24% for predicting no change"}}, "atoms_in_the_cell": {"Ge": 7, "S": 25, "Se": 68}, "density_g_per_cm3": 3.732, "youngs_modulus_gpa": 11.428, "mean_coordination": 2.14, "mean_bond_length_angstrom": 2.296, "formation_energy_ev_per_atom": 0.032, "static_dielectric_constant": 6.88, "refractive_index": 2.447, "tauc_gap_ev": 1.651, "bulk_modulus_gpa": 10.031, "shear_modulus_gpa": 4.361, "electronic_dielectric_constant": 6.026, "hse06_gap_between_levels_at_gamma_ev": 2.002, "failures": [], "structure_from_the_learned_potential": {"cubic_cell_side_angstrom": 14.349, "positions_angstrom": {"Ge": [[5.576, 10.265, 9.67], [3.381, 2.58, 13.412], [13.909, 13.793, 10.828], [2.293, 6.54, 3.814], [0.232, 9.199, 2.699], [3.862, 11.726, 13.881], [2.79, 3.521, 2.291]], "S": [[8.389, 3.852, 6.443], [7.808, 9.101, 4.047], [3.915, 5.049, 3.474], [4.149, 12.985, 7.803], [12.432, 12.021, 5.584], [7.642, 0.429, 1.717], [3.603, 13.682, 2.512], [0.541, 9.776, 4.854], [9.606, 0.592, 1.943], [0.997, 9.29, 8.347], [7.102, 5.981, 0.042], [5.746, 12.177, 10.857], [4.346, 2.468, 1.085], [10.271, 6.666, 5.736], [11.28, 10.399, 5.236], [10.92, 4.741, 2.838], [11.919, 8.903, 13.971], [3.153, 7.725, 5.519], [10.336, 7.714, 7.503], [9.102, 0.313, 10.515], [14.223, 6.17, 6.319], [10.749, 5.89, 12.798], [12.609, 8.136, 2.823], [6.949, 11.818, 6.071], [5.199, 4.882, 7.058]], "Se": [[3.692, 1.877, 8.689], [2.464, 13.535, 13.138], [13.337, 13.844, 13.159], [5.954, 6.771, 10.097], [0.024, 4.274, 7.428], [7.365, 5.069, 2.116], [1.518, 1.113, 8.364], [0.523, 5.427, 11.698], [7.956, 11.311, 4.182], [0.355, 11.39, 8.34], [12.138, 13.275, 9.295], [0.383, 7.728, 11.411], [0.244, 0.78, 3.025], [11.815, 9.414, 11.836], [12.266, 4.493, 13.752], [1.824, 2.195, 4.027], [8.278, 11.484, 7.813], [8.231, 3.437, 11.66], [3.082, 13.48, 6.02], [9.745, 6.25, 9.045], [12.148, 3.687, 7.785], [6.954, 2.853, 13.557], [6.042, 11.566, 12.94], [0.291, 11.307, 1.614], [4.651, 6.748, 8.062], [1.037, 2.663, 13.853], [1.342, 4.628, 0.768], [5.768, 8.657, 3.415], [2.717, 9.792, 4.894], [9.314, 3.972, 1.452], [1.26, 12.177, 10.427], [0.305, 1.676, 10.317], [11.266, 9.865, 3.05], [11.63, 3.024, 3.96], [3.97, 10.718, 8.002], [5.227, 7.04, 0.151], [4.158, 4.499, 12.244], [9.615, 10.18, 11.569], [2.471, 4.674, 10.618], [2.601, 9.81, 13.262], [6.991, 3.101, 9.771], [8.183, 5.898, 5.707], [11.014, 0.981, 9.572], [4.781, 13.982, 4.279], [3.517, 3.505, 6.879], [12.938, 2.1, 2.131], [11.481, 13.949, 4.962], [9.842, 0.224, 6.547], [0.116, 5.641, 4.197], [4.612, 8.477, 10.95], [7.566, 9.408, 8.693], [7.483, 0.733, 9.175], [8.93, 11.705, 0.549], [4.209, 11.59, 1.877], [2.012, 7.85, 1.853], [3.937, 0.697, 12.08], [5.875, 9.112, 1.079], [13.819, 7.994, 9.218], [9.477, 12.231, 12.637], [11.672, 5.071, 9.649], [11.904, 2.787, 12.142], [7.796, 0.539, 5.381], [10.274, 7.414, 14.241], [0.511, 10.826, 13.68], [7.112, 0.5, 13.896], [8.107, 2.676, 4.513], [11.366, 0.787, 13.215], [10.501, 12.795, 1.804]]}}, "structure_relaxed_by_dft": {"cubic_cell_side_angstrom": 14.378, "positions_angstrom": {"Ge": [[5.606, 10.305, 9.728], [3.376, 2.608, 13.385], [13.961, 13.781, 10.882], [2.32, 6.555, 3.831], [0.194, 9.166, 2.764], [3.851, 11.778, 13.892], [2.814, 3.536, 2.261]], "S": [[8.284, 3.91, 6.401], [7.815, 9.169, 4.026], [3.936, 5.051, 3.484], [4.053, 12.877, 7.816], [12.456, 12.141, 5.616], [7.668, 0.52, 1.66], [3.645, 13.702, 2.502], [0.513, 9.785, 4.909], [9.641, 0.645, 1.889], [0.985, 9.284, 8.354], [7.155, 5.936, 0.026], [5.683, 12.271, 10.836], [4.362, 2.494, 1.033], [10.242, 6.653, 5.662], [11.303, 10.519, 5.238], [11.037, 4.742, 2.818], [11.924, 8.798, 14.047], [3.176, 7.757, 5.531], [10.429, 7.705, 7.439], [9.182, 0.254, 10.506], [14.358, 6.239, 6.421], [10.626, 5.843, 12.793], [12.55, 8.17, 2.915], [6.912, 11.866, 6.092], [5.17, 5.019, 7.206]], "Se": [[3.756, 1.901, 8.852], [2.446, 13.611, 13.227], [13.355, 13.835, 13.22], [5.982, 6.84, 10.248], [0.065, 4.329, 7.521], [7.389, 4.867, 2.037], [1.596, 1.088, 8.499], [0.499, 5.452, 11.7], [7.958, 11.372, 4.224], [0.394, 11.39, 8.361], [12.248, 13.28, 9.273], [0.304, 7.76, 11.416], [0.305, 0.765, 3.036], [11.82, 9.418, 11.923], [12.203, 4.471, 13.687], [1.863, 2.242, 4.014], [8.241, 11.569, 7.844], [8.347, 3.373, 11.524], [3.068, 13.424, 5.994], [9.779, 6.315, 9.003], [12.207, 3.725, 7.805], [7.027, 2.87, 13.43], [6.037, 11.743, 12.95], [0.299, 11.275, 1.658], [4.582, 6.83, 8.282], [1.035, 2.678, 13.83], [1.313, 4.628, 0.775], [5.779, 8.703, 3.389], [2.698, 9.826, 4.906], [9.445, 3.963, 1.409], [1.277, 12.162, 10.47], [0.347, 1.645, 10.447], [11.327, 9.997, 3.055], [11.678, 2.987, 3.925], [4.018, 10.616, 7.987], [5.276, 6.989, 0.162], [4.155, 4.52, 12.179], [9.625, 10.181, 11.663], [2.425, 4.686, 10.6], [2.598, 9.84, 13.311], [7.082, 3.027, 9.657], [8.135, 5.963, 5.674], [11.085, 0.937, 9.495], [4.78, 13.984, 4.3], [3.57, 3.532, 7.047], [12.964, 1.988, 2.121], [11.502, 14.046, 4.976], [9.814, 0.268, 6.531], [0.129, 5.729, 4.279], [4.719, 8.579, 11.136], [7.608, 9.47, 8.73], [7.566, 0.632, 9.164], [8.918, 11.726, 0.591], [4.258, 11.608, 1.857], [2.0, 7.862, 1.877], [3.941, 0.679, 12.107], [5.884, 9.093, 1.047], [13.765, 8.075, 9.252], [9.426, 12.252, 12.69], [11.651, 5.072, 9.679], [11.94, 2.715, 12.131], [7.774, 0.594, 5.345], [10.248, 7.349, 14.293], [0.484, 10.813, 13.744], [7.15, 0.529, 13.869], [8.096, 2.72, 4.467], [11.361, 0.701, 13.208], [10.483, 12.849, 1.823]]}}, "run_times": ["melt and quench on a learned NEP in LAMMPS, and an anneal on PET-MAD-S 1.6, 6 runs (100 atoms): 904 to 1,381 s each on 4 vCPUs (AMD EPYC, Intel Xeon).", "r²SCAN+rVV10 relaxation in VASP, 6 runs (100 atoms): 387 to 2,730 s each on 16 vCPUs (AMD EPYC, Intel Xeon).", "r²SCAN response to a field in VASP, 3 runs (100 atoms): 1,099 to 2,760 s each on 16 vCPUs (AMD EPYC, Intel Xeon).", "r²SCAN+rVV10 force constants in VASP, 3 runs (100 atoms): 527 to 793 s each on 16 vCPUs (AMD EPYC).", "r²SCAN+rVV10 elastic constants in VASP, 6 runs (100 atoms): 932 to 1,839 s each on 16 vCPUs (AMD EPYC, Intel Xeon).", "HSE06 levels in VASP, 4 runs (100 atoms): 180 to 1,503 s each on 16 vCPUs (AMD EPYC, Intel Xeon).", "r²SCAN optical spectrum in VASP, 4 runs (100 atoms): 593 to 1,071 s each on 16 vCPUs (AMD EPYC).", "r²SCAN response to a field in VASP, with no result: 156 s on 16 vCPUs (AMD EPYC)."]}